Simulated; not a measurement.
{"series": "Exchange of hydroxide, oxide or water for C₅H₈O₂, to give Hf(IV) with 1 × acetylacetonate, at a net charge of q", "what_changes": "the net charge q, by protons", "about": "These values are gathered from the members' own records, and the series may have further members that aren't given here. A pair of members is compared in the methods that have both. The methods disagree on it if two put it in opposite orders, each by more than any stated margin, and it's otherwise too close to tell if one is within that margin. Signs are counted likewise. A percentage is null where the mean size is within the margin. Agreement between methods doesn't show that they're right.", "quantities": [{"quantity": "log₁₀ K of exchange, with 12 outer waters", "methods_and_checks": ["Single points in def2-TZVPD and SMD water, with any CCSD(T) in a local approximation (DLPNO) and near its basis limit, on B3LYP-D4's structures and vibrations of the lowest forms that a learned potential proposed, at 25 °C. Any CCSD(T) has ωB97M-V's outer waters. All methods share their arrangements, which scatter by about 6 kJ/mol a solute, so small differences between members may be chance. We found too few measured constants of this sort to check it. As a rough guide, this is the check of our binding constants. Against 553 binding constants that were measured, or follow from measured constants, ωB97M-V's values with 12 outer waters were 2.5 powers of ten off on average (50% of their mean size), with a mean error of +1.8."], "members": [{"member": "q = +2", "note": "[Hf(OH)₂(H₂O)₆]²⁺ + C₅H₈O₂ ⇌ [Hf(C₅H₇O₂)(OH)(H₂O)₄]²⁺ + 3 H₂O.", "ωB97M-V": 8.2, "PBE0-D3(BJ)": 12.5, "r²SCAN-D4": 10.6}, {"member": "q = 0", "note": "[Hf(OH)₄(H₂O)₂] + C₅H₈O₂ ⇌ [Hf(C₅H₇O₂)(OH)₃(H₂O)] + 2 H₂O.", "ωB97M-V": 7.2, "PBE0-D3(BJ)": 9.8, "r²SCAN-D4": 10.1, "CCSD(T)": 6.4}], "agreement": {"margin": 0.5, "all methods": {"on_each_member's_sign": {"agree": 2, "disagree": 0}, "on_each_pair's_order": {"agree": 0, "disagree": 0, "too_close_to_tell": 1}}, "PBE0-D3(BJ) against ωB97M-V": {"on_each_member's_sign": {"agree": 2, "disagree": 0}, "on_each_pair's_order": {"agree": 1, "disagree": 0}, "mean_difference": 3.45, "mean_absolute_difference_as_percent_of_the_mean_size": 44.8, "mean_absolute_difference_in_changes_between_members_as_percent_of_their_mean_size": 170.0}, "r²SCAN-D4 against ωB97M-V": {"on_each_member's_sign": {"agree": 2, "disagree": 0}, "on_each_pair's_order": {"agree": 0, "disagree": 0, "too_close_to_tell": 1}, "mean_difference": 2.65, "mean_absolute_difference_as_percent_of_the_mean_size": 34.4, "mean_absolute_difference_in_changes_between_members_as_percent_of_their_mean_size": 50.0}}}, {"quantity": "log₁₀ K of exchange, with no outer waters", "methods_and_checks": ["Single points in def2-TZVPD and SMD water, with any CCSD(T) in a local approximation (DLPNO) and near its basis limit, on B3LYP-D4's structures and vibrations of the lowest forms that a learned potential proposed, at 25 °C. Each species' form was chosen by ωB97M-V, allowing for outer waters, and so needn't be its lowest without them, or in another method. We found too few measured constants of this sort to check it. As a rough guide, this is the check of our binding constants. Against 553 binding constants that were measured, or follow from measured constants, ωB97M-V's values with no outer waters were 9.3 powers of ten off on average (185% of their mean size), with a mean error of +9.3."], "members": [{"member": "q = +2", "note": "[Hf(OH)₂(H₂O)₆]²⁺ + C₅H₈O₂ ⇌ [Hf(C₅H₇O₂)(OH)(H₂O)₄]²⁺ + 3 H₂O.", "ωB97M-V": 8.5, "PBE0-D3(BJ)": 11.6, "r²SCAN-D4": 10.3, "LC-ωPBE-D3(BJ)": 9.0}, {"member": "q = 0", "note": "[Hf(OH)₄(H₂O)₂] + C₅H₈O₂ ⇌ [Hf(C₅H₇O₂)(OH)₃(H₂O)] + 2 H₂O.", "ωB97M-V": 7.8, "PBE0-D3(BJ)": 9.7, "r²SCAN-D4": 10.0, "LC-ωPBE-D3(BJ)": 7.1, "CCSD(T)": 7.1}], "agreement": {"margin": 0.5, "all methods": {"on_each_member's_sign": {"agree": 2, "disagree": 0}, "on_each_pair's_order": {"agree": 0, "disagree": 0, "too_close_to_tell": 1}}, "PBE0-D3(BJ) against ωB97M-V": {"on_each_member's_sign": {"agree": 2, "disagree": 0}, "on_each_pair's_order": {"agree": 1, "disagree": 0}, "mean_difference": 2.5, "mean_absolute_difference_as_percent_of_the_mean_size": 30.7, "mean_absolute_difference_in_changes_between_members_as_percent_of_their_mean_size": 171.4}, "r²SCAN-D4 against ωB97M-V": {"on_each_member's_sign": {"agree": 2, "disagree": 0}, "on_each_pair's_order": {"agree": 0, "disagree": 0, "too_close_to_tell": 1}, "mean_difference": 2.0, "mean_absolute_difference_as_percent_of_the_mean_size": 24.5, "mean_absolute_difference_in_changes_between_members_as_percent_of_their_mean_size": 57.1}, "LC-ωPBE-D3(BJ) against ωB97M-V": {"on_each_member's_sign": {"agree": 2, "disagree": 0}, "on_each_pair's_order": {"agree": 1, "disagree": 0}, "mean_difference": -0.1, "mean_absolute_difference_as_percent_of_the_mean_size": 7.4, "mean_absolute_difference_in_changes_between_members_as_percent_of_their_mean_size": 171.4}}}, {"quantity": "the product's shortest bond from the centre to that ligand, in Å", "methods_and_checks": ["B3LYP-D4 in C-PCM water, with no outer waters. Each species' form was chosen by ωB97M-V, allowing for outer waters, and so needn't be its lowest without them, or in another method."], "members": [{"member": "q = +2", "note": "In [Hf(C₅H₇O₂)(OH)(H₂O)₄]²⁺.", "B3LYP-D4": 2.115}, {"member": "q = 0", "note": "In [Hf(C₅H₇O₂)(OH)₃(H₂O)].", "B3LYP-D4": 2.17}]}]}